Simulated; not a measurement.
{"formula": "C18H16Cl4N2O2", "space_group": "P-1", "property": "band gap", "method": {"name": "HSE06, without phonons or spin–orbit coupling, but for the values that name the coupling", "program": "dft", "known_error": ""}, "notes": ["Coordinates of k are in the reciprocal axes of the conventional cell."], "values": {"band_gap_eV": 2.51, "gap_type": "indirect", "valence_top_at": "zone-boundary point k = (0.5, 0.5, 0.5)", "conduction_bottom_at": "zone-boundary point k = (0, 0.5, 0)", "least_direct_gap_eV": 2.58, "least_direct_gap_at": "zone-boundary point k = (0, 0.5, 0)", "band_gap_with_spin_orbit_eV": 2.51}, "structure": {"cell": {"a": 7.751, "b": 7.927, "c": 8.177, "alpha": 64.52, "beta": 81.97, "gamma": 73.97}, "sites": [["C", "2i", 0.0019, 0.4193, 0.2428], ["C", "2i", 0.042, 0.2371, 0.7263], ["C", "2i", 0.1145, 0.6982, 0.1861], ["C", "2i", 0.1369, 0.5206, 0.1716], ["C", "2i", 0.1501, 0.5105, 0.6743], ["C", "2i", 0.1737, 0.3386, 0.6568], ["C", "2i", 0.2995, 0.4399, 0.09], ["C", "2i", 0.3258, 0.2481, 0.0837], ["C", "2i", 0.414, 0.0839, 0.2563], ["H", "2i", 0.0171, 0.2841, 0.234], ["H", "2i", 0.198, 0.226, 0.0661], ["H", "2i", 0.292, 0.2851, 0.5893], ["H", "2i", 0.3364, 0.724, 0.07], ["H", "2i", 0.3308, 0.0822, 0.3763], ["H", "2i", 0.4088, 0.2465, 0.965], ["H", "2i", 0.4285, 0.9463, 0.2493], ["H", "2i", 0.4541, 0.9012, 0.7278], ["O", "2i", 0.2355, 0.8023, 0.1221], ["N", "2i", 0.4218, 0.5393, 0.0337], ["Cl", "2i", 0.0674, 0.028, 0.6982], ["Cl", "2i", 0.3148, 0.6386, 0.5892]], "relaxed_in": "r²SCAN+rVV10", "starting_structure": "a measured one from the Crystallography Open Database"}, "ground_state": {"method": "r²SCAN+rVV10", "program": "dft", "energy_above_hull_meV_per_atom": 294, "band_gap_eV": 1.84, "magnetic_order": "none"}, "notes_on_the_results": {"notes": ["Spin–orbit coupling doesn't change the gap in r²SCAN on this structure, and so is taken not to change HSE06's.", "The remaining notes are on the crystal's structure and ground state.", "Its volume ends 6% smaller than in the measured structure from which it began. The calculation leaves out thermal and zero-point expansion."]}, "run_times": {"this_property": ["HSE06 single point with band energies (42 atoms, 3×3×3 k-mesh, bands at 7 k-points): 17 s on 32 vCPUs (AMD EPYC).", "r²SCAN single point, 2 runs (42 atoms): 6 s (3×3×3 k-mesh) and 20 s (120 k-points) on 16 vCPUs (AMD EPYC).", "r²SCAN single point with band energies, 3 runs (42 atoms, 3×3×3 k-mesh): from 9 s (bands at 45 k-points) to 17 s (bands at 120 k-points) on 16 vCPUs (AMD EPYC), summing to 37 s.", "r²SCAN+SOC single point with band energies (42 atoms, 3×3×3 k-mesh, with a search for the band edges over many further k-points): 24 s on 16 vCPUs (Intel Xeon).", "Together these used 32 vCPU-minutes.", "Of these, the runs added for a study of the band edges with spin–orbit coupling (methods run: r²SCAN, r²SCAN+SOC) used 23 vCPU-minutes.", "A calculation may also rest on runs that weren't added for it."]}}